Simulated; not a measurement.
{"formula": "Zr10Ga3Sb3", "space_group": "P-62m", "property": "relaxed structure and formation energy", "method": {"name": "r²SCAN", "program": "dft", "known_error": "On alloys and other crystals with few anions or none in our tests, it missed measured formation enthalpies by 0.05 eV per atom and volumes by 1.5% on average. Its competing phases and elements may have used any of our builds. Put on one zero, their energies agreed within 0.13 meV per atom in nine of ten, but about one magnetic run in fifty ended in another state."}, "notes": ["A learned potential took the relaxation's first steps, and DFT finished it. No distortion of lower symmetry was looked for, except any that an order of spins or orbitals brings, so the crystal may be unstable against one.", "The values with spin–orbit coupling rest on a further run, with no atom moved. All the others leave it out.", "The hull is built from a list of measured and predicted phases of these elements, in the same method. Most of those were relaxed by a learned potential and then loosely by DFT, which in a few left the potential's cell as it was.", "In our tests the cohesive energies of 22 transition metals missed by 0.4 eV per atom on average, and a compound carries its elements' errors in proportion.", "The states at the Fermi level are averaged over about 0.1 eV.", "A label such as Zr1 counts that element's sites, in the structure's order.", "The formation energy is relative to ω-Zr (lower in r²SCAN than its usual form), α-Ga and rhombohedral Sb.", "Our list of phases has no other structure of this formula, so none was compared.", "The relaxed crystal is itself among the listed phases, one from the Materials Project."], "structure": {"cell": {"a": 8.319, "c": 5.71}, "sites": [["Zr", "3f", 0.2524, 0, 0], ["Zr", "3g", 0.7531, 0, 0.5], ["Zr", "4h", "1/3", "2/3", 0.2426], ["Ga", "3f", 0.6134, 0, 0], ["Sb", "3g", 0.3944, 0, 0.5]], "relaxed_in": "r²SCAN", "before_relaxation": {"source": "a calculated one from the Materials Project", "space_group": "P-62m", "cell": {"a": 8.317, "c": 5.717}, "sites": [["Zr", "3f", 0.2524, 0, 0], ["Zr", "3g", 0.7534, 0, 0.5], ["Zr", "4h", "1/3", "2/3", 0.2423], ["Ga", "3f", 0.6131, 0, 0], ["Sb", "3g", 0.3947, 0, 0.5]]}}, "values": {"formation_energy_eV_per_atom": -0.727, "energy_above_hull_meV_per_atom": 23, "cohesive_energy_eV_per_atom": 5.29, "band_gap_eV": 0.0, "states_at_fermi_level_per_eV_per_atom": 0.47, "unenhanced_sommerfeld_coefficient_mJ_per_K2_per_mol_of_atoms": 1.11, "density_g_per_cm3": 7.21, "volume_Å3_per_atom": 21.39, "magnetic_order": "none", "formation_energy_with_spin_orbit_eV_per_atom": -0.727, "band_gap_with_spin_orbit_eV": 0.0, "states_at_fermi_level_with_spin_orbit_per_eV_per_atom": 0.47, "dimensions_of_bonding": 3, "is_polar": false, "nearest_neighbours_Å": {"Zr–Zr": 2.77, "Zr–Ga": 2.83, "Zr–Sb": 2.87}, "neighbours": {"Zr1": "3 Ga (2 at 2.83 and 1 at 3.00 Å), 2 Sb at 3.09 Å and 10 Zr (4 at 3.45, 4 at 3.53 and 2 at 3.64 Å)", "Zr2": "3 Sb (2 at 2.87 and 1 at 2.98 Å), 2 Ga at 3.08 Å and 10 Zr (4 at 3.52, 4 at 3.53 and 2 at 3.56 Å)", "Zr3": "8 Zr (2 at 2.77 to 2.94 and 6 at 3.45 to 3.52 Å), 3 Ga at 2.93 Å and 3 Sb at 2.95 Å", "Ga": "9 Zr at 2.83 to 3.08 Å and 2 Sb at 3.39 Å", "Sb": "9 Zr at 2.87 to 3.09 Å and 2 Ga at 3.39 Å"}, "lowest_mixture_of_other_formulas": [{"formula": "Zr6GaSb2", "space_group": "P-62m", "share_of_atoms": 0.562, "formation_energy_eV_per_atom": -0.737, "structure_is_from": "Alexandria"}, {"formula": "Zr5GaSb2", "space_group": "I4/mcm", "share_of_atoms": 0.25, "formation_energy_eV_per_atom": -0.799, "structure_is_from": "our own calculations"}, {"formula": "ZrGa", "space_group": "I4_1/amd", "share_of_atoms": 0.188, "formation_energy_eV_per_atom": -0.724, "structure_is_from": "the Materials Project"}], "energy_above_that_mixture_meV_per_atom": 23}, "notes_on_the_results": {"notes": ["No lower state came from starting with parallel or opposed spins."]}, "run_times": {"relaxation_and_ground_state": ["The learned potential PET-MAD, first guess at the structure, which DFT may not use (16 atoms): 9 s on 4 vCPUs (Intel Xeon).", "r²SCAN single point, 7 runs (16 atoms): from 15 s (150 k-points, light settings) to 49 s (150 k-points, spin-polarised, light settings) on 4 vCPUs (AMD EPYC), summing to 4.2 min.", "r²SCAN single point, 4 runs (spin-polarised, light settings): from 24 s (32 atoms, 75 k-points) to 35 s (16 atoms, 150 k-points) on 16 vCPUs (AMD EPYC), summing to 1.9 min.", "r²SCAN relaxation, 2 runs (16 atoms): 18 s (175 k-points, 5 steps) and 21 s (324 k-points, 4 steps) on 16 vCPUs (AMD EPYC).", "r²SCAN single point with band energies (16 atoms, 175 k-points, bands at 78 k-points): 20 s on 16 vCPUs (AMD EPYC).", "r²SCAN single point with density of states (16 atoms, 80 k-points, 640-point k-mesh for the density of states): 18 s on 16 vCPUs (AMD EPYC).", "r²SCAN+SOC single point with density of states (16 atoms, 80 k-points, 640-point k-mesh for the density of states): 44 s on 16 vCPUs (AMD EPYC).", "Together these used 80 vCPU-minutes."]}}